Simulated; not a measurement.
{"formula": "RbTlNbBr6", "space_group": "C2/c", "property": "refractive index and optical absorption", "method": {"name": "r²SCAN+rVV10 by independent particles, moved to HSE06's gap, without excitons, local fields, phonons or spin–orbit coupling", "program": "dft", "known_error": "We have no test on magnets, and in our tests on 54 other crystals with direct gaps over 1.2 eV, it missed the refractive index measured below the gap by 3% on average."}, "notes": ["Spin–orbit coupling, which is left out, may change the gap and this spectrum.", "The onsets share the error of HSE06's gap. In our one test on a magnet of a 4d or 5d metal HSE06's gap was about 2 eV wider than the measured one, and in 44 magnetic insulators of 3d metals it missed by 0.7 eV on average.", "Coordinates of k are in the reciprocal axes of the conventional cell.", "The remaining notes are on the crystal's structure and ground state.", "Without a U, the gap in r²SCAN+rVV10 of a compound with moments on an open d shell can be several times too narrow.", "r²SCAN+rVV10 can choose the wrong magnetic order, or give one to a crystal that really has none."], "caution": "Some of these results are doubtful; see the notes after them.", "structure": {"cell": {"a": 7.789, "b": 13.836, "c": 12.344, "beta": 90.27}, "sites": [["Rb", "4a", 0, 0, 0], ["Tl", "4e", 0, 0.3382, 0.25], ["Nb", "4e", 0, 0.6694, 0.25], ["Br", "8f", 0.1256, 0.4625, 0.6269], ["Br", "8f", 0.1344, 0.2012, 0.6265], ["Br", "8f", 0.2227, 0.1723, 0.1322]], "relaxed_in": "r²SCAN+rVV10", "starting_structure": "a calculated one from the Alexandria database"}, "values": {"refractive_index_at_long_wavelengths": 2.05, "electronic_permittivity": 4.21, "refractive_index_at_589_nm": 1.96, "refractive_index_at_589_nm_by_polarisation": {"at 30° from a": 1.89, "at 29° from c": 1.96, "along b": 2.02}, "birefringence_at_long_wavelengths": 0.191, "birefringence_at_589_nm": 0.132, "abbe_number": null, "onset_of_direct_absorption_at_1_per_μm_eV": 1.45, "onset_above_band_gap_eV": 0.11, "onset_of_direct_absorption_at_10_per_μm_eV": 1.51, "direct_absorption_at_589_nm_per_μm": 0, "efficiency_of_an_ideal_solar_cell_0.5_μm_thick_by_direct_absorption_percent": 14.8}, "ground_state": {"method": "r²SCAN+rVV10", "program": "dft", "energy_above_hull_meV_per_atom": 83, "magnetic_order": "ferromagnetic"}, "notes_on_the_results": {"notes": ["Every transition is moved up by 1.00 eV, which makes the least direct gap 1.45 eV, as in HSE06. The band gap in HSE06 is 1.34 eV, and without phonons nothing is absorbed between the two.", "The transition across r²SCAN+rVV10's least direct gap, at a point near k = (0.43, 0.5, −0.5), is weak: its Kane energy 2|p|²/m is 0.02 eV, as a mean over polarisations. The first transition at that point whose mean Kane energy is 1 eV or more lies 2.29 eV higher. But absorption is strong just above that gap, so the transition across the least direct gap doesn't describe the edge.", "Up to 8 eV, the mean ε₂, smoothed by 0.1 eV, has 6 peaks, of which the lowest in energy and the most prominent are 2.5 at 1.6 eV, 3.2 at 3.7 eV, 4.6 at 6.6 eV and 5.7 at 7.5 eV.", "The mean index rises by 0.3528 from 656 to 486 nm, for an Abbe number of 2.7, which doesn't count, since the crystal absorbs at or near those wavelengths.", "Sunlight (AM1.5G) offers 35.1 mA/cm² above the band gap of 1.34 eV, of which a film 500 nm thick on a mirror, with no reflection at its front, absorbs 15.8 by direct transitions. With only the radiative loss of a perfect absorber with that gap, a film's efficiency would be 14.8%. That is as uncertain as the absorption near the edge.", "The shift exceeds the gap that it corrects, so the strength of the absorption near the edge is uncertain. Where that absorption is strong, the index is uncertain too, even at long wavelengths. In a magnet one shift for all transitions is crude, and those within an ion's own shell, which colour many such crystals, are missing. With Tl, spin–orbit coupling could lower the edge by anything from almost nothing to about 1.2 eV, and no value from this spectrum is corrected for that. If p, d or f levels of Tl form a band edge, spin–orbit coupling mixes them, which can brighten a weak or forbidden transition, though not one that parity forbids.", "The remaining notes are on the crystal's structure and ground state.", "The crystal's relaxation began in space group P-31c with 18 atoms in the primitive cell, and didn't keep that symmetry."]}, "run_times": {"this_property": ["HSE06 single point with band energies (18 atoms, 12 k-points, bands at 6 k-points, spin-polarised): 92 s on 32 vCPUs (Intel Xeon).", "r²SCAN+rVV10 single point with independent-particle optics (18 atoms, 60 k-points, 30-point k-mesh for the optics, 200 bands, k·p interpolation between the k-points, spin-polarised): 92 s on 16 vCPUs (Intel Xeon).", "r²SCAN+rVV10 single point with independent-particle optics (18 atoms, 60 k-points, 1 k-point for the optics, 35 empty bands, spin-polarised): 89 s on 16 vCPUs (Intel Xeon).", "Together these used 97 vCPU-minutes."]}}